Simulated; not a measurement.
{"formula": "Na2Cd(SO4)2·4H2O", "space_group": "P2_1/c", "property": "electric field gradients and quadrupole couplings", "method": {"name": "r²SCAN", "program": "dft", "known_error": "In our tests on 74 crystals, 83 quadrupole couplings of various elements lay typically 10% from the measured ones, and within 25% four times in five, though small ones can be far off."}, "notes": ["The gradients are for atoms at rest. Vzz is the tensor's principal value of largest size. A coupling is the size of eQVzz/h, for the isotope's tabulated quadrupole moment Q (Stone, IAEA, INDC(NDS)-0833, 2021). A site's number counts its element's sites in the structure's order.", "Our tests had no ²H. Where water or a CH₃, NH₃ or NH₄ group turns, a measured coupling is an average, and can be far smaller.", "The remaining notes are on the crystal's structure and ground state.", "The gap in r²SCAN is typically 20 to 30% too narrow, by our tests."], "caution": "Some of these results are doubtful; see the notes after them.", "values": {"sites": {"Na": {"Vzz_1e21_V_per_m2": -0.74, "asymmetry": 0.74, "Vzz_axis": "at 12° to its shortest bond (to O)", "isotope": "23Na", "quadrupole_coupling_size_MHz": 1.85, "highest_NQR_line_MHz": 1.01}, "Cd": {"Vzz_1e21_V_per_m2": -4.15, "asymmetry": 0.62}, "H1": {"Vzz_1e21_V_per_m2": 3.35, "asymmetry": 0.1, "isotope": "2H", "quadrupole_coupling_size_MHz": 0.231, "highest_NQR_line_MHz": 0.179}, "H2": {"Vzz_1e21_V_per_m2": 3.21, "asymmetry": 0.09, "isotope": "2H", "quadrupole_coupling_size_MHz": 0.222, "highest_NQR_line_MHz": 0.171}, "H3": {"Vzz_1e21_V_per_m2": 3.49, "asymmetry": 0.12, "isotope": "2H", "quadrupole_coupling_size_MHz": 0.241, "highest_NQR_line_MHz": 0.188}, "H4": {"Vzz_1e21_V_per_m2": 3.45, "asymmetry": 0.11, "isotope": "2H", "quadrupole_coupling_size_MHz": 0.239, "highest_NQR_line_MHz": 0.186}, "S": {"Vzz_1e21_V_per_m2": -0.96, "asymmetry": 0.55, "isotope": "33S", "quadrupole_coupling_size_MHz": 1.6, "highest_NQR_line_MHz": 0.841}, "O1": {"Vzz_1e21_V_per_m2": -11.2, "asymmetry": 0.98, "isotope": "17O", "quadrupole_coupling_size_MHz": 6.91, "highest_NQR_line_MHz": 1.83}, "O2": {"Vzz_1e21_V_per_m2": -12.8, "asymmetry": 0.77, "isotope": "17O", "quadrupole_coupling_size_MHz": 7.93, "highest_NQR_line_MHz": 2.18}, "O3": {"Vzz_1e21_V_per_m2": 13.2, "asymmetry": 0.05, "isotope": "17O", "quadrupole_coupling_size_MHz": 8.17, "highest_NQR_line_MHz": 2.45}, "O4": {"Vzz_1e21_V_per_m2": 13.8, "asymmetry": 0.13, "isotope": "17O", "quadrupole_coupling_size_MHz": 8.56, "highest_NQR_line_MHz": 2.56}, "O5": {"Vzz_1e21_V_per_m2": 13.5, "asymmetry": 0.04, "isotope": "17O", "quadrupole_coupling_size_MHz": 8.38, "highest_NQR_line_MHz": 2.51}, "O6": {"Vzz_1e21_V_per_m2": 13.4, "asymmetry": 0.08, "isotope": "17O", "quadrupole_coupling_size_MHz": 8.32, "highest_NQR_line_MHz": 2.49}}}, "structure": {"cell": {"a": 5.519, "b": 8.395, "c": 11.275, "beta": 98.44}, "sites": [["Na", "4e", 0.1207, 0.0754, 0.3667], ["Cd", "2a", 0, 0, 0], ["H", "4e", 0.22, 0.6488, 0.332], ["H", "4e", 0.2412, 0.0367, 0.806], ["H", "4e", 0.2515, 0.7133, 0.0148], ["H", "4e", 0.3421, 0.7105, 0.6381], ["S", "4e", 0.3834, 0.2091, 0.6374], ["O", "4e", 0.127, 0.549, 0.3204], ["O", "4e", 0.193, 0.7301, 0.5811], ["O", "4e", 0.2109, 0.092, 0.5766], ["O", "4e", 0.3442, 0.1319, 0.0808], ["O", "4e", 0.3558, 0.2193, 0.7672], ["O", "4e", 0.3578, 0.6623, 0.8699]], "relaxed_in": "r²SCAN", "starting_structure": "a measured one from the Crystallography Open Database"}, "ground_state": {"method": "r²SCAN", "program": "dft", "energy_above_hull_meV_per_atom": 1, "magnetic_order": "none"}, "notes_on_the_results": {"notes": ["Where the asymmetry is near 1, Vzz's sign and axis say little."]}, "run_times": {"this_property": ["r²SCAN single point with electric field gradients (50 atoms, 84 k-points): 16 s on 16 vCPUs (AMD EPYC)."]}}